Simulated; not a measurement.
{"formula": "Ca2CmSbO6", "space_group": "Pc", "property": "electric field gradients and quadrupole couplings", "method": {"name": "r²SCAN", "program": "dft", "known_error": "In our tests on 74 crystals, none a known magnet or with a U, 83 quadrupole couplings lay typically 10% from the measured ones, but small ones can be far off, and in four salts with nearly degenerate d orbitals Fe's Mössbauer splittings were mostly 1.6 to 3 times too large."}, "notes": ["The gradients are for atoms at rest. Vzz is the tensor's principal value of largest size. A coupling is the size of eQVzz/h, for the isotope's tabulated quadrupole moment Q (Stone, IAEA, INDC(NDS)-0833, 2021). A site's number counts its element's sites in the structure's order.", "Spin–orbit coupling is left out, which can move the gradients at and beside Cm and Sb. In our tests it moved some heavy elements' by next to nothing, and Bi's in Bi₂Se₃ by over half.", "The gradients are those of the magnetic state, whose order, uneven filling of the orbitals or slight distortion can give a site a gradient or an asymmetry that the structure's symmetry forbids. Where it makes a site's atoms differ, the largest is given. An NQR line leaves out the hyperfine field of that order, which would split it.", "The remaining notes are on the crystal's structure and ground state.", "Nearly all the compounds of Cm from which the hull is built are copies of like elements' compounds, so a missing competing phase is likelier than usual.", "The gap in r²SCAN is typically 20 to 30% too narrow, by our tests.", "With spin–orbit coupling a gap in r²SCAN is usually too narrow, so it needn't be nearer the real one than the gap without.", "r²SCAN can choose the wrong magnetic order, or give one to a crystal that really has none."], "caution": "Some of these results are doubtful; see the notes after them.", "structure": {"cell": {"a": 5.604, "b": 5.873, "c": 9.849, "beta": 124.44}, "sites": [["Ca", "2a", 0, 0.1963, 0], ["Ca", "2a", 0.2313, 0.2462, 0.7479], ["Cm", "2a", 0.4589, 0.309, 0.4937], ["Sb", "2a", 0.7312, 0.2475, 0.247], ["O", "2a", 0.0779, 0.0717, 0.3045], ["O", "2a", 0.3923, 0.4305, 0.1942], ["O", "2a", 0.4946, 0.0374, 0.6771], ["O", "2a", 0.6198, 0.3042, 0.0186], ["O", "2a", 0.8355, 0.1931, 0.4757], ["O", "2a", 0.9812, 0.4734, 0.8197]], "relaxed_in": "r²SCAN", "starting_structure": "a guess, made by putting other elements into another crystal's structure, with its cell estimated from like compounds, by learned potentials and a fit to DFT's volumes"}, "values": {"sites": {"Ca1": {"Vzz_1e21_V_per_m2": -2.92, "asymmetry": 0.55, "isotope": "43Ca", "quadrupole_coupling_size_MHz": 2.88, "highest_NQR_line_MHz": 0.597}, "Ca2": {"Vzz_1e21_V_per_m2": -1.35, "asymmetry": 0.9, "isotope": "43Ca", "quadrupole_coupling_size_MHz": 1.33, "highest_NQR_line_MHz": 0.26}, "Cm": {"Vzz_1e21_V_per_m2": null}, "Sb": {"Vzz_1e21_V_per_m2": -2.85, "asymmetry": 0.55, "Vzz_axis": "towards a neighbouring O", "isotope": "121Sb", "quadrupole_coupling_size_MHz": 37.4, "highest_NQR_line_MHz": 10.7}, "O1": {"Vzz_1e21_V_per_m2": 6.73, "asymmetry": 0.19, "isotope": "17O", "quadrupole_coupling_size_MHz": 4.16, "highest_NQR_line_MHz": 1.24}, "O2": {"Vzz_1e21_V_per_m2": 6.58, "asymmetry": 0.6, "isotope": "17O", "quadrupole_coupling_size_MHz": 4.07, "highest_NQR_line_MHz": 1.15}, "O3": {"Vzz_1e21_V_per_m2": 7.24, "asymmetry": 0.28, "isotope": "17O", "quadrupole_coupling_size_MHz": 4.48, "highest_NQR_line_MHz": 1.32}, "O4": {"Vzz_1e21_V_per_m2": 7.2, "asymmetry": 0.2, "isotope": "17O", "quadrupole_coupling_size_MHz": 4.46, "highest_NQR_line_MHz": 1.33}, "O5": {"Vzz_1e21_V_per_m2": 6.95, "asymmetry": 0.21, "isotope": "17O", "quadrupole_coupling_size_MHz": 4.3, "highest_NQR_line_MHz": 1.28}, "O6": {"Vzz_1e21_V_per_m2": 6.61, "asymmetry": 0.59, "isotope": "17O", "quadrupole_coupling_size_MHz": 4.09, "highest_NQR_line_MHz": 1.16}}}, "ground_state": {"method": "r²SCAN", "program": "dft", "energy_above_hull_meV_per_atom": 0, "magnetic_order": "ferromagnetic", "kind_of_order_is_decided_in_this_method": false}, "notes_on_the_results": {"notes": ["In 10²¹ V/m², Vzz comes out as −39.4 (asymmetry 0.68) at Cm. That isn't given as a value, since the f shell may be partly filled, and this calculation can't be relied on for which of its orbitals are filled.", "By Löwdin's projections, Sb's p orbital along the axis of Vzz holds 0.60 electrons, and the two across it 0.60 each on average. These counts move charge from anions to cations, so they compare only between sites with like neighbours, and to about 0.03 electron. In our tests an imbalance of under 0.2 electron followed the gradient poorly.", "Where the asymmetry is near 1, Vzz's sign and axis say little.", "The remaining notes are on the crystal's structure and ground state.", "The magnetic order is undecided, since the lowest states are too close to rank with confidence.", "The gap depends on the order: in r²SCAN and on the same k-points, another state, with opposed spins and no net moment, has a gap that is 0.12 eV wider."]}, "run_times": {"this_property": ["r²SCAN single point with electric field gradients (20 atoms, 150 k-points, spin-polarised): 90 s on 16 vCPUs (Intel Xeon).", "r²SCAN single point (20 atoms, 150 k-points, spin-polarised): 2.0 min on 16 vCPUs (Intel Xeon).", "Together these used 56 vCPU-minutes."]}}